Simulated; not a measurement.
{"formula": "Hg4Te3Se", "space_group": "Pmn2_1", "property": "Seebeck coefficient against doping and temperature", "of": {"carriers": "holes"}, "method": {"name": "Boltzmann equation at a constant relaxation time, on HSE06's bands with spin–orbit coupling, as our own script fitted them to its levels and r²SCAN's", "program": "The DFT code and BoltzTraP2 26.3.1", "known_error": "In our tests on five undoped semimetals at 300 K, it had the wrong sign in two, and missed the measured coefficients by 8 to 79 μV/K, while it gave another, Fe₂VAl, a false gap of about 1 eV. In later tests with the DFT code on ScAs and WSi₂, whose bands overlap by over 1 eV, it had the right signs, and missed their small coefficients by up to 7 μV/K. In our tests on 16 doped crystals with gaps under 1 eV in r²SCAN, it missed 66 measured coefficients by 20 μV/K in the median, and nine in ten by under 70. Our checks add no k-points between the lines that a note describes, so a value can occasionally be off by several times what they show, above all where many bands cross near an edge, as in a supercell."}, "notes": ["The undoped values hang on the gap, and the coefficient above all on the assumption that electrons and holes have the same relaxation time.", "Each mass is that of one parabolic band with as many holes and the same conductivity or Seebeck coefficient. Those are of the holes alone, and count the undoped crystal's own among them.", "The values without an axis are for grains of all orientations side by side.", "While one sign of carrier conducts, the coefficient depends on how the relaxation time changes with energy, and not on its length. The second set of values has scattering in proportion to the density of states, which in doped crystals missed measurements by more, nearly always falling short, and sometimes had the wrong sign.", "The highest power factor is sought among the dopings of 10¹⁷ to 10²¹ per cm³ that give the coefficient the carriers' own sign, and leave the Fermi level within 0.5 eV of the gap.", "Doping only moves the Fermi level in the static crystal's bands, which is crude at 10²¹ per cm³. Phonon drag and polarons are left out, and whether the crystal can be so doped or so heated isn't calculated."], "caution": "Some of these results are doubtful; see the notes after them.", "structure": {"cell": {"a": 9.084, "b": 7.853, "c": 7.461}, "sites": [["Hg", "2a", 0, 0.1489, 0], ["Hg", "2a", 0, 0.8268, 0.4817], ["Hg", "4b", 0.2422, 0.6688, 0.006], ["Te", "2a", 0, 0.1616, 0.6225], ["Te", "4b", 0.2481, 0.3293, 0.1262], ["Se", "2a", 0, 0.8292, 0.1235]], "relaxed_in": "r²SCAN+rVV10", "starting_structure": "a calculated one from the Alexandria database"}, "values": {"net_doping_per_cm3": [1e+18, 1e+19, 1e+20, 1e+21], "seebeck_coefficient_microvolt_per_K": {"300 K": [-21, null, 93, 23], "600 K": [-66, 44, 149, 48], "900 K": [-67, -18, 169, 72]}, "seebeck_coefficient_with_scattering_by_density_of_states_microvolt_per_K": {"300 K": [null, null, null, 3], "600 K": [null, null, null, 11], "900 K": [null, null, -129, 19]}, "seebeck_coefficient_by_axis_microvolt_per_K": {"a": {"300 K": [null, null, 86, 18], "600 K": [null, null, 141, 38], "900 K": [-57, -7, 161, 62]}, "b": {"300 K": [-21, 146, 90, 25], "600 K": [-61, 49, 146, 50], "900 K": [-62, -12, 167, 72]}, "c": {"300 K": [null, null, 108, 26], "600 K": [-89, 23, 164, 55], "900 K": [-85, -39, 180, 82]}}, "conductivity_over_relaxation_time_1e18_per_ohm_m_s": {"300 K": [null, 0.73, 4.0, 33], "600 K": [1.3, 1.1, 4.0, 32], "900 K": [2.5, 2.2, 4.2, 31]}, "conductivity_over_relaxation_time_by_axis_1e18_per_ohm_m_s": {"a": {"300 K": [null, null, 4.7, 33], "600 K": [null, null, 4.6, 32], "900 K": [2.6, 2.3, 4.6, 30]}, "b": {"300 K": [0.44, 0.76, 4.3, 33], "600 K": [1.4, 1.2, 4.3, 33], "900 K": [2.5, 2.2, 4.3, 32]}, "c": {"300 K": [null, 0.51, 3.0, 32], "600 K": [1.2, 0.92, 3.3, 32], "900 K": [2.4, 2.0, 3.5, 31]}}, "undoped_seebeck_coefficient_microvolt_per_K": {"300 K": null, "600 K": -75, "900 K": -72}, "undoped_seebeck_coefficient_with_scattering_by_density_of_states_microvolt_per_K": {"300 K": null, "600 K": null, "900 K": null}, "undoped_seebeck_coefficient_by_axis_microvolt_per_K": {"a": {"300 K": null, "600 K": null, "900 K": -61}, "b": {"300 K": -69, "600 K": -70, "900 K": -66}, "c": {"300 K": null, "600 K": -96, "900 K": -89}}, "undoped_conductivity_over_relaxation_time_1e18_per_ohm_m_s": {"300 K": null, "600 K": 1.4, "900 K": 2.5}, "undoped_conductivity_over_relaxation_time_by_axis_1e18_per_ohm_m_s": {"a": {"300 K": null, "600 K": null, "900 K": 2.7}, "b": {"300 K": 0.5, "600 K": 1.4, "900 K": 2.6}, "c": {"300 K": null, "600 K": 1.2, "900 K": 2.4}}, "undoped_carriers_of_each_sign_per_cm3": {"300 K": 9.4e+17, "600 K": 3.6e+18, "900 K": 7.9e+18}, "fermi_level_below_the_valence_band_top_eV": {"300 K": [-0.02, 0.03, 0.14, 0.48], "600 K": [-0.08, -0.03, 0.12, 0.47], "900 K": [-0.14, -0.09, 0.08, 0.46]}, "conductivity_mass_in_electron_masses": {"300 K": [null, 0.42, 0.71, 0.87], "600 K": [0.57, 0.59, 0.71, 0.88], "900 K": [0.67, 0.68, 0.73, 0.9]}, "seebeck_mass_in_electron_masses": {"300 K": [null, null, 0.71, 0.77], "600 K": [0.53, 0.56, 0.7, 0.8], "900 K": [0.65, 0.66, 0.71, 0.83]}, "highest_power_factor_over_relaxation_time_1e10_W_per_m_K2_s": {"300 K": null, "600 K": 10, "900 K": 18}, "doping_at_that_power_factor_per_cm3": {"300 K": null, "600 K": 2e+20, "900 K": 4e+20}, "seebeck_coefficient_at_that_power_factor_microvolt_per_K": {"300 K": null, "600 K": 115, "900 K": 117}, "with_a_coefficient_of_at_least_100_microvolt_per_K": {"highest_power_factor_over_relaxation_time_1e10_W_per_m_K2_s": {"300 K": null}, "doping_at_that_power_factor_per_cm3": {"300 K": null}, "seebeck_coefficient_at_that_power_factor_microvolt_per_K": {"300 K": null}}, "gap_of_these_bands_eV": 0.0}, "ground_state": {"method": "r²SCAN+rVV10", "program": "dft", "energy_above_hull_meV_per_atom": 16, "magnetic_order": "none"}, "notes_on_the_results": {"notes": ["The bands are r²SCAN's, corrected by a fit to HSE06's own levels at 47 k-points. Near the edges the fit misses a point that is left out of it by about 18 meV, on average.", "The bands have next to no gap or overlap, against next to no gap or overlap in r²SCAN with spin–orbit coupling. A narrow gap or an overlap can change much with the method, and these results with it. HSE06 was made self-consistent on a thin k-mesh, which can widen a narrow gap by about 0.05 eV.", "Within 0.3 eV of their top, the valence bands have maxima at a point near k = (0, 0, 0.06) (2 valleys). Here k is in the reciprocal axes of the conventional cell. Valleys with a barrier of under 15 meV between them count as one. Where two bands cross, the interpolation can make the crossing look like a valley.", "The sums count the calculated bands' states within 1.2 eV of the band edges, with BoltzTraP2's limit on the Fermi function's argument (fd._FD_XMAX) set to 60. For the second set, our script finds the mean squared velocity at each energy in bins of 0.005 meV, on up to eight randomly shifted k-meshes.", "BoltzTraP2 interpolated the bands from 412 k-points that symmetry leaves distinct, and misses further points near the edges by about 2 meV. The crystal's lattice planes lie up to 9.1 Å apart, so each k-point near a band edge was put on a line of 12 across the zone, at right angles to those planes. As a check, the sums were repeated with lines of half as many, and with a Fourier series that is smoother from one line to the next, and on a coarser mesh of the interpolated bands, each time with other random shifts. That changes the given tables of Seebeck coefficients and conductivities by 5% or less, with a coefficient's size taken as at least 86 μV/K and at most 500. Any that it changes by over 5%, or doesn't give, is null, as is an axis's coefficient wherever its conductivity is. So is any mass or power factor that rests on one, or itself changes by over 10%, or whose best doping isn't settled.", "If the real crystal has a gap, even HSE06 may leave it too narrow or closed, since the structure was relaxed without one, which can move the bonds that set it.", "The undoped crystal's own electrons and holes change the coefficient by 10 μV/K or more up to 10¹⁹ per cm³ at 300 K, up to 10¹⁹ at 600 K and up to 10²⁰ at 900 K, and the second set's often at heavier doping and lower temperature too. Those values, of which some even have their sign reversed, hang on the gap, and on giving electrons and holes the same relaxation time.", "The remaining notes are on the crystal's structure and ground state.", "The ground state's bands, in r²SCAN+rVV10, touch or overlap only slightly, and that functional can close a real gap."]}, "run_times": {"this_property": ["r²SCAN single point (16 atoms, 3×3×3 k-mesh): 21 s on 4 vCPUs (AMD EPYC).", "r²SCAN single point (16 atoms, 160 k-points): 29 s on 16 vCPUs (AMD EPYC).", "r²SCAN single point with band energies, 3 runs (16 atoms, 96 k-points): from 16 s (bands at 7 k-points) to 47 s (bands at 114 k-points) on 16 vCPUs (AMD EPYC), summing to 83 s.", "r²SCAN+SOC single point with band energies, 5 runs (16 atoms, 96 k-points): from 72 s (bands at 5 k-points) to 2.6 min (bands at 58 k-points) on 16 vCPUs (AMD EPYC), summing to 8.7 min.", "Gaussian-process model of a hybrid's correction to the bands, 4 runs: 2 s each on 4 vCPUs (AMD EPYC), summing to 8 s.", "HSE06+SOC single point with band energies, 7 runs (16 atoms, 8 k-points, bands at 6 k-points, light settings): 3.4 to 5.1 min each on 32 vCPUs (AMD EPYC), summing to 28 min.", "r²SCAN+SOC single point with band energies, 6 runs (16 atoms, 96 k-points): from 2.3 min to 6.5 min (both of those: bands at 50 k-points) on 16 vCPUs (Intel Xeon), summing to 26 min.", "BoltzTraP2, band interpolation and Boltzmann transport, 4 runs (16 atoms, 12 bands): from 9 s to 22 s (both of those: 412 irreducible k-points) on 4 vCPUs (AMD EPYC), summing to 55 s.", "BoltzTraP2, band interpolation and search for valleys (16 atoms, 12 bands, 117 irreducible k-points): 3 s on 4 vCPUs (AMD EPYC).", "Together these used 25 vCPU-hours."]}}